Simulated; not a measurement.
{"material": "amorphous SiO₂/largely crystalline HfO₂ with an oxide layer of 75% Ba and 25% Nb", "family": "dipole layers between amorphous silica and largely crystalline hafnia", "design": {"dopant": "Nb", "codopant": "Ba", "share": 75}, "added_cations_1e14_per_cm2": {"Ba": 5.44, "Nb": 1.81}, "method": "Learned potentials made this structure. NEP89 quenched the two films, and PET-MAD relaxed them, and then, with every mass set to 25 u, melted the middle of the stack at 5000 K, held it at 3200 K for 4.5 ps, cooled it to 1400 K in 9 ps and then to 100 K, and relaxed it. r²SCAN at 500 eV (PAW, Γ point, dipole correction) then relaxed it for up to 12 steps, towards 0.12 eV/Å. Atoms tagged 0 stayed where the potentials put them, and those tagged 2 moved as one body. The undoped stacks' and crystalline oxides' values were calculated beforehand in the DFT code, with the same PAW files. A threshold shift is the vacuum step of a blank, which is the same stack with a layer of HfO₂, less this stack's.", "check_against_measurements": "This method missed its check: for six elements, differences between mean shifts were 0.32 V off, where 0.25 was allowed and predicting no change gives 0.44. That supports a large change's direction, and not its size. The other quantities are unchecked. No measured shift was compared for Ba. No measured shift was compared for Nb.", "limits": "There is no silicon channel, gate metal or fixed charge, and the layer was put at the interface by hand. The potentials have no explicit long-range electrostatics. PET-MAD's energies favour large dipoles more than r²SCAN's do, so it probably exaggerates differences between layers. The slab's free faces can set its gap. The melt's height is fixed by an assumed volume for each oxide, which the added thickness mostly repeats.", "note": "This is one small glass. Its step scatters from glass to glass by 0.6 to 1.2 V, depending on the layer, so only the mean of many is a prediction. A state's shares are as the DFT code divides it among the atoms, and another division would give other shares.", "zero_of_the_shifts": "The blank only adds HfO₂ to HfO₂, which should shift nothing, yet its vacuum step lies 0.26 ± 0.05 V from that of the stack with no layer, for an unknown cause. So the zero of these shifts is unsure by about that much, and those from the blank were mostly more negative than the measured ones.", "threshold_shift_of_all_cells_V": {"mean": -1.18, "standard_error": 0.075, "cells": 127, "mean_from_the_stack_with_no_layer": -0.92}, "r2SCAN": {"vacuum_step_hafnia_less_silica_eV": 0.694, "slab_gap_eV": 3.225, "highest_filled_state_shares": {"O": 0.96, "Si": 0.0, "Hf": 0.04, "Nb": 0.0, "Ba": 0.0}, "lowest_empty_state_shares": {"O": 0.35, "Si": 0.0, "Hf": 0.12, "Nb": 0.52, "Ba": 0.01}, "threshold_shift_V": -2.535, "largest_force_left_eV_per_angstrom": 0.114, "dopants": {"Ba": {"effective_coordination_number": 6.63, "oxygen_bond_angstrom": 2.772, "share_of_its_oxygens_on_Si": 0.45, "share_of_its_oxygens_on_Hf": 0.55}, "Nb": {"effective_coordination_number": 4.52, "oxygen_bond_angstrom": 1.912, "share_of_its_oxygens_on_Si": 0.0, "share_of_its_oxygens_on_Hf": 0.8}}, "Si_O_Si_bridges": 45, "oxygens_on_one_Si": 6, "O_O_bonds": 0}, "structure_from_the_learned_potentials": {"cell_angstrom": [10.5, 10.5, 30.0], "elements": "O Si O Si O O Si Si O Si O Si O O O O Si O O O O Si Si O O O Si O O O O O Si O O O O Si O O O O Si O O Si Si Si O O O Si O O Si O O O O O O Si Si O O O O O Si Si Si Si O Hf O O Hf O O O Hf Hf O O O Hf O Hf O Hf O O Hf O O O O Hf O O O O O Hf Hf O O Hf Hf O O Hf Hf O Hf O O Hf O O O O O O O O Hf O Hf O Hf O O O O O O Hf O O O Hf Hf Hf O O O O Nb Nb O O Ba O Ba O O Ba O Ba Ba Ba O", "tags": "0011100001111100010101111001100101010111011010111111001101100000000000111122222221121211112122221211111121212222222221211112222111221212111121111111111111111111111", "positions_angstrom": [[10.264, 2.8, 5.669], [2.263, 7.018, 7.213], [2.946, 6.395, 11.387], [8.874, 0.355, 11.638], [3.878, 7.234, 13.834], [3.798, 2.827, 8.458], [10.419, 5.594, 7.708], [8.931, 3.667, 6.177], [3.517, 6.931, 6.21], [3.107, 6.144, 13.009], [5.774, 1.977, 9.878], [4.173, 2.273, 9.916], [7.633, 4.194, 11.723], [5.608, 10.245, 11.162], [2.628, 7.058, 8.794], [5.298, 7.05, 8.034], [6.586, 6.3, 8.626], [10.462, 0.256, 11.118], [7.691, 7.498, 8.691], [8.819, 6.445, 10.842], [1.378, 5.684, 7.03], [0.786, 4.294, 13.592], [3.974, 10.135, 11.152], [9.255, 2.722, 10.249], [3.775, 8.704, 10.476], [4.754, 1.205, 6.517], [3.985, 2.627, 6.854], [7.89, 0.446, 10.301], [2.001, 0.716, 14.758], [5.816, 10.239, 8.487], [1.142, 0.468, 6.299], [3.495, 10.171, 12.691], [9.658, 3.0, 8.739], [4.077, 2.034, 13.594], [2.437, 2.69, 6.305], [1.852, 3.183, 13.061], [10.167, 6.987, 8.485], [7.392, 5.787, 11.45], [3.708, 0.564, 18.027], [8.496, 9.744, 12.706], [7.506, 3.908, 5.391], [1.274, 8.362, 10.795], [6.351, 0.455, 9.868], [3.308, 9.922, 7.609], [10.057, 4.176, 12.517], [5.055, 7.336, 6.447], [0.372, 9.549, 10.111], [9.035, 7.404, 9.543], [6.363, 5.839, 10.172], [8.788, 1.813, 12.484], [9.412, 8.88, 9.968], [3.442, 3.252, 12.733], [1.452, 8.335, 6.705], [1.031, 9.946, 8.705], [2.642, 7.569, 10.326], [3.403, 0.856, 10.256], [5.306, 8.948, 6.223], [3.775, 3.232, 11.148], [7.047, 6.583, 12.781], [5.923, 6.235, 5.581], [10.247, 4.506, 8.891], [1.723, 9.815, 7.284], [6.281, 4.722, 6.152], [6.855, 5.044, 7.642], [4.933, 3.802, 6.224], [8.547, 2.899, 7.56], [9.44, 5.187, 6.487], [0.447, 2.175, 8.154], [0.943, 2.064, 6.584], [4.836, 10.209, 7.181], [3.432, 0.569, 14.095], [8.947, 3.267, 11.749], [5.317, 2.043, 16.548], [5.428, 0.004, 17.012], [0.533, 6.425, 24.545], [0.528, 8.867, 24.607], [9.283, 2.479, 24.184], [2.279, 6.474, 22.587], [4.029, 6.424, 24.544], [2.28, 1.227, 22.603], [2.279, 7.72, 24.176], [7.169, 0.955, 19.501], [4.018, 4.738, 20.845], [9.279, 9.199, 22.794], [7.905, 7.785, 20.563], [5.782, 2.479, 24.184], [4.033, 10.344, 20.98], [10.404, 2.375, 18.646], [2.152, 9.187, 19.104], [1.963, 8.188, 20.8], [5.777, 6.478, 22.586], [6.192, 2.623, 19.57], [0.532, 5.062, 23.069], [2.28, 3.945, 22.787], [7.531, 8.867, 24.609], [0.53, 3.624, 24.603], [9.181, 9.198, 18.474], [9.28, 7.723, 24.177], [0.787, 10.136, 20.951], [0.826, 4.239, 18.163], [7.543, 4.987, 20.835], [6.67, 8.905, 16.294], [6.319, 4.55, 17.762], [9.183, 6.173, 20.359], [4.03, 10.314, 23.085], [5.978, 9.759, 18.974], [9.283, 6.475, 22.59], [2.103, 4.491, 19.906], [7.531, 10.315, 23.087], [5.782, 3.95, 22.79], [7.532, 1.182, 24.562], [2.281, 2.477, 24.185], [0.53, 10.314, 23.086], [9.284, 3.945, 22.785], [7.534, 5.061, 23.066], [0.534, 1.18, 24.561], [4.028, 8.865, 24.605], [9.391, 9.432, 20.374], [4.032, 1.179, 24.56], [8.922, 3.174, 17.481], [0.016, 7.724, 20.645], [8.434, 6.44, 15.813], [3.998, 7.697, 17.228], [5.781, 9.203, 22.797], [7.534, 3.624, 24.6], [5.781, 1.231, 22.603], [5.78, 7.721, 24.176], [4.469, 10.348, 15.131], [8.481, 8.227, 16.868], [2.095, 6.536, 19.507], [4.03, 5.061, 23.068], [2.279, 9.2, 22.794], [7.27, 3.542, 15.284], [9.281, 1.226, 22.604], [0.592, 6.786, 16.273], [7.528, 6.427, 24.54], [1.841, 2.421, 19.694], [2.699, 0.501, 19.758], [0.384, 4.941, 20.873], [9.151, 1.166, 19.708], [4.03, 3.622, 24.601], [5.838, 4.58, 19.853], [5.982, 8.478, 20.562], [10.024, 5.341, 16.796], [1.521, 5.766, 13.432], [3.709, 4.898, 18.352], [9.147, 6.275, 18.388], [5.783, 6.665, 19.327], [3.908, 6.766, 18.761], [6.958, 2.992, 16.95], [7.291, 0.96, 17.467], [0.273, 4.054, 15.092], [9.716, 7.473, 13.618], [4.018, 7.818, 20.533], [2.814, 2.745, 16.66], [9.552, 9.174, 15.573], [0.678, 1.254, 17.349], [9.741, 1.226, 15.135], [7.455, 10.128, 21.006], [6.064, 8.922, 13.516], [5.897, 5.88, 15.368], [1.747, 9.055, 16.574], [3.936, 4.708, 13.273]]}, "structure_after_r2SCAN": {"cell_angstrom": [10.5, 10.5, 30.0], "elements": "O Si O Si O O Si Si O Si O Si O O O O Si O O O O Si Si O O O Si O O O O O Si O O O O Si O O O O Si O O Si Si Si O O O Si O O Si O O O O O O Si Si O O O O O Si Si Si Si O Hf O O Hf O O O Hf Hf O O O Hf O Hf O Hf O O Hf O O O O Hf O O O O O Hf Hf O O Hf Hf O O Hf Hf O Hf O O Hf O O O O O O O O Hf O Hf O Hf O O O O O O Hf O O O Hf Hf Hf O O O O Nb Nb O O Ba O Ba O O Ba O Ba Ba Ba O", "tags": "0011100001111100010101111001100101010111011010111111001101100000000000111122222221121211112122221211111121212222222221211112222111221212111121111111111111111111111", "positions_angstrom": [[10.264, 2.8, 5.669], [2.263, 7.018, 7.213], [3.033, 6.36, 11.32], [8.879, 0.302, 11.598], [3.827, 7.184, 13.781], [3.798, 2.827, 8.458], [10.419, 5.594, 7.708], [8.931, 3.667, 6.177], [3.517, 6.931, 6.21], [3.103, 6.075, 12.948], [5.852, 1.988, 9.811], [4.251, 2.269, 9.885], [7.57, 4.119, 11.667], [5.65, 10.276, 11.14], [2.628, 7.058, 8.794], [5.298, 7.05, 8.034], [6.586, 6.3, 8.626], [10.479, 0.243, 11.106], [7.691, 7.498, 8.691], [8.786, 6.359, 10.794], [1.378, 5.684, 7.03], [0.796, 4.187, 13.415], [4.024, 10.11, 11.07], [9.218, 2.682, 10.215], [3.874, 8.684, 10.367], [4.754, 1.205, 6.517], [3.985, 2.627, 6.854], [7.944, 0.389, 10.217], [1.95, 0.623, 14.575], [5.816, 10.239, 8.487], [1.142, 0.468, 6.299], [3.452, 10.074, 12.563], [9.658, 3.0, 8.739], [4.051, 1.945, 13.466], [2.437, 2.69, 6.305], [1.848, 3.106, 12.81], [10.167, 6.987, 8.485], [7.357, 5.713, 11.412], [3.764, 0.536, 17.783], [8.484, 9.676, 12.631], [7.506, 3.908, 5.391], [1.373, 8.384, 10.807], [6.397, 0.457, 9.842], [3.308, 9.922, 7.609], [10.02, 4.131, 12.401], [5.055, 7.336, 6.447], [0.416, 9.525, 10.13], [9.032, 7.37, 9.55], [6.327, 5.806, 10.141], [8.739, 1.749, 12.433], [9.473, 8.807, 10.036], [3.454, 3.198, 12.642], [1.452, 8.335, 6.705], [1.031, 9.946, 8.705], [2.717, 7.565, 10.316], [3.474, 0.855, 10.197], [5.306, 8.948, 6.223], [3.89, 3.256, 11.089], [7.009, 6.507, 12.73], [5.923, 6.235, 5.581], [10.247, 4.506, 8.891], [1.723, 9.815, 7.284], [6.281, 4.722, 6.152], [6.855, 5.044, 7.642], [4.933, 3.802, 6.224], [8.547, 2.899, 7.56], [9.44, 5.187, 6.487], [0.447, 2.175, 8.154], [0.943, 2.064, 6.584], [4.836, 10.209, 7.181], [3.391, 0.483, 13.951], [8.886, 3.204, 11.716], [5.384, 1.979, 16.287], [5.458, -0.048, 16.791], [0.616, 6.345, 24.221], [0.611, 8.786, 24.282], [9.366, 2.399, 23.86], [2.362, 6.394, 22.262], [4.112, 6.344, 24.219], [2.363, 1.146, 22.278], [2.362, 7.64, 23.851], [7.236, 0.883, 19.215], [4.111, 4.68, 20.534], [9.362, 9.119, 22.469], [7.985, 7.716, 20.26], [5.865, 2.398, 23.86], [4.104, 10.253, 20.663], [10.48, 2.329, 18.462], [2.268, 9.101, 18.812], [2.057, 8.107, 20.501], [5.86, 6.398, 22.261], [6.299, 2.576, 19.236], [0.615, 4.981, 22.744], [2.363, 3.864, 22.463], [7.614, 8.787, 24.284], [0.614, 3.543, 24.278], [9.227, 9.15, 18.208], [9.363, 7.642, 23.852], [0.883, 10.09, 20.62], [0.914, 4.183, 17.899], [7.644, 4.918, 20.508], [6.715, 8.829, 16.038], [6.438, 4.511, 17.488], [9.272, 6.131, 20.064], [4.113, 10.233, 22.76], [6.039, 9.69, 18.691], [9.366, 6.394, 22.265], [2.195, 4.438, 19.648], [7.614, 10.234, 22.762], [5.865, 3.869, 22.465], [7.614, 1.101, 24.237], [2.364, 2.396, 23.86], [0.613, 10.233, 22.761], [9.367, 3.864, 22.461], [7.617, 4.981, 22.742], [0.617, 1.099, 24.237], [4.111, 8.785, 24.28], [9.469, 9.383, 20.094], [4.114, 1.099, 24.236], [9.016, 3.093, 17.251], [0.105, 7.675, 20.331], [8.513, 6.352, 15.566], [4.102, 7.628, 16.928], [5.864, 9.123, 22.473], [7.617, 3.544, 24.275], [5.864, 1.15, 22.278], [5.862, 7.641, 23.851], [4.433, 10.261, 14.963], [8.49, 8.104, 16.673], [2.176, 6.462, 19.208], [4.113, 4.98, 22.743], [2.362, 9.119, 22.469], [7.385, 3.412, 15.041], [9.364, 1.145, 22.279], [0.755, 6.583, 15.918], [7.612, 6.346, 24.215], [1.923, 2.383, 19.441], [2.737, 0.439, 19.505], [0.453, 4.874, 20.564], [9.204, 1.092, 19.442], [4.113, 3.542, 24.276], [5.934, 4.531, 19.545], [6.057, 8.398, 20.282], [10.122, 5.238, 16.544], [1.51, 5.664, 13.246], [3.819, 4.833, 18.04], [9.248, 6.284, 18.082], [5.877, 6.607, 19.011], [3.989, 6.703, 18.461], [7.036, 2.909, 16.712], [7.37, 0.884, 17.185], [0.331, 3.881, 14.91], [9.785, 7.381, 13.499], [4.108, 7.721, 20.236], [2.861, 2.69, 16.462], [9.627, 9.019, 15.416], [0.753, 1.16, 17.216], [9.729, 1.099, 15.089], [7.519, 10.048, 20.701], [6.062, 8.834, 13.434], [5.932, 5.794, 15.202], [1.784, 8.92, 16.341], [3.91, 4.636, 13.257]]}, "run_times": ["melt and quench of 2 cells with the learned potential PET-MAD, 64 runs (163 atoms): 2,901 to 10,385 s each on 4 vCPUs (AMD EPYC, Intel Xeon).", "r²SCAN relaxation, 127 runs (163 atoms): 127 to 1,508 s each on 16 vCPUs (AMD EPYC, Intel Xeon).", "HSE06 single point, 4 runs (163 atoms): 476 to 915 s each on 16 vCPUs (AMD EPYC, Intel Xeon)."]}